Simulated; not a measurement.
{"formula": "Mg14FeZn", "space_group": "P-6m2", "property": "magnetic ground state among collinear orders", "method": {"name": "r²SCAN", "program": "dft", "known_error": "On metals of V to Ni other than oxides and halides in our tests, it told rightly whether a magnet has a net moment or is an antiferromagnet in 82 of 96, made strong magnets' net moments 14% too large on average, and gave moments to 13 of 22 that have no magnetic order. Its competing phases and elements may have used any of our builds. Put on one zero, their energies agreed within 0.13 meV per atom in nine of ten, but about one magnetic run in fifty ended in another state."}, "notes": ["The moments are spins alone, and a site's is that within a sphere whose radius is about 0.4 of its atom's shortest bond.", "A label such as Mg2 counts that element's sites, in the structure's order.", "r²SCAN puts the magnetic metals Cr, Fe and Co too low in energy beside many of their compounds, so one that has been made can seem unstable, most of all where that element is among its competing phases.", "Plain r²SCAN's moments in the antiferromagnetic metals that we tested were about right where the measured ones are large, but 1 to 2 μB too high where those are about 2 μB or less. Plain r²SCAN also gives moments, small or large, to many metals that have no magnetic order."], "caution": "Some of these results are doubtful; see the notes after them.", "structure": {"cell": {"a": 6.23, "c": 9.945}, "sites": [["Mg", "2g", 0, 0, 0.2501], ["Mg", "3j", 0.8332, 0.1668, 0], ["Mg", "3k", 0.8339, 0.1661, 0.5], ["Mg", "6n", 0.4945, 0.5055, 0.2493], ["Fe", "1c", "1/3", "2/3", 0], ["Zn", "1d", "1/3", "2/3", 0.5]], "relaxed_in": "r²SCAN", "starting_structure": "a calculated one from the Alexandria database"}, "values": {"magnetic_order": "antiferromagnetic", "kind_of_order_is_decided_in_this_method": true, "net_moment_μB_per_formula_unit": 0.0, "site_moments_μB": {"Mg2": [0.03, -0.03], "Fe": [3.19, -3.19]}, "list_of_orders": [{"order": "the ground state's order (spins opposed in none of the Fe–Fe pairs at 6.23 Å and all at 9.95 Å)", "energy_meV_per_magnetic_atom": -11.7}, {"order": "parallel spins", "energy_meV_per_magnetic_atom": 0}, {"order": "spins opposed in 2/3 of the Fe–Fe pairs at 6.23 Å and none at 9.95 Å", "energy_meV_per_magnetic_atom": 14.4}, {"order": "spins opposed in 2/3 of the Fe–Fe pairs at 6.23 Å and all at 9.95 Å", "energy_meV_per_magnetic_atom": 15.9}]}, "ground_state": {"method": "r²SCAN", "program": "dft", "energy_above_hull_meV_per_atom": 88}, "notes_on_the_results": {"notes": ["By their coarse meshes of k-points, the list's energies can be several meV off.", "Spins are parallel out to 6.23 Å, and opposed in all of the Fe–Fe pairs at 9.95 Å and in none at 10.79 Å. The spins form alternating (001) layers, 9.9 Å apart. With its spins parallel, the net moment is 2.95 μB per formula unit, which counts the spin outside the spheres too.", "This is the lowest state found from five collinear starts. The list's distances and energies, per Fe, are from rougher runs with fewer k-points, on the structure relaxed from parallel spins. With the full k-points, and relaxed only where that promised a gain, this state lies 5.4 meV per Fe below parallel spins. Relaxing this order promised next to no gain, so its structure is the one to which the parallel start relaxed. The list leaves out the state without moments, which lies at +1439."]}}